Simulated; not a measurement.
{"material": "amorphous TeO₂", "nominal_atomic_percent": {"O": 66.67, "Te": 33.33}, "how_its_cells_were_made": "The learned potential PET-MAD-S 1.6 cooled 6 melts of about 99 atoms (starting temperature 2700 to 2900 K) at 60 to 64 K/ps, with its pressure corrected to DFT's, to 45% of their starting temperature, and then to 300 K in a few ps. VASP, in r²SCAN+rVV10 without spin, then relaxed each glass's atoms and volume at 0 K. Springs kept the hot anions from pairing. So fast a quench leaves more disorder than a real glass has, and the composition may really crystallise or unmix.", "cell": "Number 2 of 6. One cell's values scatter about the glass's.", "atoms_in_the_cell": {"O": 66, "Te": 33}, "structure": {"method": "A learned potential's quench, last relaxed in r²SCAN+rVV10 by our DFT code.", "cubic_cell_side_angstrom": 11.562, "positions_angstrom": {"O": [[7.83, 3.82, 2.33], [11.55, 8.01, 1.64], [4.37, 6.76, 11.35], [9.83, 0.75, 2.08], [6.02, 1.22, 8.47], [5.45, 8.94, 5.02], [5.85, 2.13, 11.07], [3.33, 1.2, 4.0], [1.71, 10.85, 5.28], [7.96, 8.3, 11.11], [2.01, 7.89, 5.39], [5.91, 6.29, 5.59], [10.59, 7.44, 10.77], [6.74, 8.07, 2.85], [10.46, 3.73, 2.45], [10.59, 7.36, 4.15], [8.42, 10.48, 7.48], [11.55, 3.45, 9.44], [1.76, 6.0, 10.29], [9.28, 2.65, 0.09], [7.87, 2.02, 6.54], [2.9, 10.1, 0.43], [6.17, 9.41, 9.03], [10.68, 9.82, 8.82], [7.33, 4.21, 4.99], [8.08, 0.28, 11.45], [1.04, 1.96, 2.04], [4.19, 11.31, 6.47], [1.95, 6.61, 3.04], [11.29, 4.84, 0.15], [11.54, 2.03, 7.01], [10.56, 9.29, 6.1], [2.93, 4.79, 1.11], [10.19, 10.04, 0.18], [3.77, 4.16, 9.73], [5.58, 10.93, 0.3], [5.32, 4.84, 3.17], [10.42, 9.94, 3.38], [2.98, 9.17, 9.34], [4.99, 2.23, 6.18], [0.89, 10.87, 2.06], [2.98, 3.94, 4.02], [7.8, 10.37, 2.04], [8.39, 7.74, 8.5], [4.09, 7.78, 7.02], [3.9, 0.13, 9.89], [4.24, 7.34, 2.21], [6.71, 3.95, 9.22], [8.1, 5.31, 7.44], [8.14, 7.87, 5.4], [1.1, 5.43, 5.14], [6.97, 1.38, 4.08], [1.37, 11.2, 8.75], [11.0, 4.51, 6.93], [5.54, 10.77, 3.02], [3.07, 2.29, 11.32], [10.0, 0.93, 8.84], [6.7, 6.04, 1.21], [2.42, 5.22, 7.54], [1.32, 0.53, 11.22], [9.28, 5.04, 9.86], [5.87, 6.19, 8.11], [9.45, 0.48, 4.74], [4.37, 2.5, 1.85], [0.32, 2.96, 4.5], [1.15, 8.37, 7.9]], "Te": [[2.78, 6.16, 4.66], [10.26, 2.81, 8.17], [5.8, 7.69, 1.08], [2.75, 0.77, 5.75], [0.31, 8.6, 3.36], [6.08, 0.8, 6.57], [9.66, 8.24, 0.64], [10.98, 0.2, 3.54], [7.61, 5.96, 9.28], [11.27, 5.52, 9.93], [7.11, 5.35, 3.21], [1.02, 3.76, 6.26], [2.64, 9.05, 6.78], [10.22, 11.0, 7.37], [8.45, 2.26, 4.71], [9.91, 0.47, 0.15], [2.34, 1.21, 9.74], [4.29, 9.93, 10.64], [6.62, 0.23, 1.58], [0.96, 9.46, 9.52], [7.14, 2.18, 9.73], [0.85, 3.67, 2.79], [7.98, 9.44, 9.41], [6.38, 4.74, 6.71], [2.32, 0.28, 1.37], [6.02, 7.98, 6.58], [2.81, 6.68, 1.0], [4.58, 2.92, 3.68], [6.93, 9.71, 3.81], [4.39, 3.64, 0.09], [9.43, 4.29, 0.94], [9.87, 7.55, 5.99], [3.26, 5.87, 9.06]]}}, "density": {"method": "The volume that VASP's r²SCAN+rVV10 gave after the learned potential's quench.", "known_error": "It was 4% from the measured density (root mean square) in 45 oxide glasses and dense films.", "g_per_cm3": 5.66}, "thermal_conductivity": {"method": "Calculated by the harmonic theory of Allen and Feldman, in r²SCAN+rVV10 without spin, by our plane-wave PAW DFT code. That relaxed the cell's atoms again at its volume, to 0.003 eV/Å, and found its force constants by perturbation theory, at 500 eV and Γ. They were interpolated to 4×4×4 wavevectors, with the long-ranged forces of the Born charges. A mode's diffusivity sums its couplings to the others by the heat flux, and we gave that sum's delta function a Gaussian's standard deviation of 0.89 meV, which is four spacings of the lower half of the modes. The modes have Bose–Einstein statistics, and the structure is frozen at every temperature. Anharmonicity, the long free paths of sound waves, any electrons' heat and a film's interfaces are left out.", "known_error": "It usually reads low, and it failed its check on films. For about 55 bulk oxide glasses at room temperature, it gave a median 0.8 of the measured value, and 0.65 to 1.1 for eight in ten. About a quarter of those were measured as diffusivities, which we multiplied by our own heat capacities. For 19 oxide and nitride films the median was 0.8 too, but that range was 0.5 to 1.6, and it predicted the changes between one laboratory's films no better than assuming none. In–Zn and In–Ga–Zn oxides read 0.45 to 0.75, and no oxide of Hf or Zr could be checked. Other temperatures are nearly unchecked, and the cold values can be much lower still, as Si₃N₄'s was at 100 K.", "cautions": ["Some of these results are doubtful; see the notes after them."], "at_300_k_w_per_m_k": 0.543, "along_x_y_and_z_at_300_k_w_per_m_k": [0.519, 0.54, 0.569], "by_temperature_w_per_m_k": {"100 K": 0.313, "150 K": 0.403, "200 K": 0.466, "250 K": 0.511, "300 K": 0.543, "400 K": 0.583, "500 K": 0.606, "600 K": 0.62}, "notes_on_the_results": {"cautions": ["In this cell, some interpolated modes away from Γ are imaginary, and are left out."]}}, "dielectric_response": {"method": "Perturbation theory in r²SCAN+rVV10 by our DFT code, on a shifted 2×2×2 mesh, with the ions' part from the harmonic modes at Γ. One soft mode can dominate that part in a cell.", "known_error": "These weren't themselves checked against measurements. In 356 oxide cells both constants were a median 2% above those of a method in VASP, whose static constant erred by about 25% against measured oxides. That one was 1.6 to 1.8 times too high for five of nine films with much La or Zr, and only 0.4 to 0.6 of the four highest measured constants, those of Nb₂O₅, SrTa₂O₆, LaLuO₃ and a bismuth borate.", "electronic_dielectric_constant": 4.77, "static_dielectric_constant": 29.1, "mean_born_charges_e": {"O": -2.27, "Te": 4.55}}, "run_times": ["r²SCAN+rVV10 relaxation, perturbation theory with a field and Allen–Feldman sums in our DFT code (99 atoms): 810 s on 16 vCPUs (AMD EPYC)."]}